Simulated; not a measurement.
{"formula": "Fe2OF3", "space_group": "Amm2", "property": "a calculation that gave no result", "of": {"calculation": "a switching path"}, "method": {"name": "a switching path, for the crystal as relaxed in r²SCAN+U (U = 2.5 eV on Fe)", "program": "The DFT code for the ground state"}, "notes": ["The remaining notes are on the crystal's structure and ground state.", "In our tests on five chlorides and bromides, the gap in r²SCAN with a U was up to 1.5 eV too narrow. We have tested no fluoride, whose gap may be several eV too narrow.", "r²SCAN+U can choose the wrong magnetic order, or give one to a crystal that really has none."], "caution": "The crystal's structure or ground state is in some doubt; see the notes after the results.", "structure": {"cell": {"a": 3.099, "b": 6.84, "c": 6.568}, "sites": [["Fe", "2a", 0, 0, 0], ["Fe", "2b", 0.5, 0, 0.4594], ["O", "2a", 0, 0, 0.2927], ["F", "2a", 0, 0, 0.6869], ["F", "4e", 0.5, 0.2115, 0.9887]], "relaxed_in": "r²SCAN+U (U = 2.5 eV on Fe)", "starting_structure": "a calculated one from the Alexandria database"}, "ground_state": {"method": "r²SCAN+U", "program": "dft", "energy_above_hull_meV_per_atom": 29, "magnetic_order": "ferrimagnetic"}, "notes_on_the_results": {"notes": ["The polarisation would be the change from a reference, a non-polar structure halfway to the reversed crystal, and each one that DFT was given couldn't be relaxed, or changed too far as it relaxed. The search found only far references, which take a large shear, or a shift of over 1.2 Å for some atom or 0.56 Å as a root mean square. A real crystal may well not switch by so long a route.", "The remaining notes are on the crystal's structure and ground state.", "In rougher runs, whose k-points may differ, another magnetic order lies only 2.9 meV per Fe above the one that is given, and has a gap in r²SCAN+U that is about 0.5 eV wider."]}, "run_times": {"this_calculation": ["r²SCAN+U relaxation, 5 runs (6 atoms, spin-polarised): from 28 s (600 k-points, 9 steps) to 70 s (1,440 k-points, 5 steps) on 16 vCPUs (AMD EPYC), summing to 4.0 min.", "r²SCAN+U single point (6 atoms, 1,440 k-points, spin-polarised): 10 s on 16 vCPUs (AMD EPYC).", "Together these used 67 vCPU-minutes."]}}